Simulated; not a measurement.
{"formula": "PtSnS", "space_group": "Pca2_1", "property": "relaxed structure and formation energy", "method": {"name": "r²SCAN", "program": "our DFT code", "known_error": "On compounds other than oxides and halides in our tests, it missed measured formation enthalpies by 0.06 eV per atom and volumes by 1.6% on average. Its competing phases and elements may have used any of our builds. Put on one zero, their energies agreed within 0.13 meV per atom in nine of ten, but about one magnetic run in fifty ended in another state."}, "notes": ["A learned potential took the relaxation's first steps, and DFT finished it. No distortion of lower symmetry was looked for, except any that an order of spins or orbitals brings, so the crystal may be unstable against one.", "The values with spin–orbit coupling rest on a further run, with no atom moved. All the others leave it out. In our tests on six compounds, our DFT code and VASP differed by 0.01 eV per atom on average in the coupling's effect on the formation energy.", "The hull is built from a list of measured and predicted phases of these elements, in the same method. Most of those were relaxed by a learned potential and then loosely by DFT, which in a few left the potential's cell as it was.", "In our tests the cohesive energies of 22 transition metals missed by 0.4 eV per atom on average, and a compound carries its elements' errors in proportion.", "The formation energy is relative to fcc Pt, grey Sn and orthorhombic S₈."], "structure": {"cell": {"a": 6.165, "b": 6.174, "c": 6.144}, "sites": [["Pt", "4a", 0.0072, 0.2359, 0], ["Sn", "4a", 0.1163, 0.6334, 0.1131], ["S", "4a", 0.1196, 0.1277, 0.3787]], "relaxed_in": "r²SCAN", "before_relaxation": {"source": "a calculated one from the Open Quantum Materials Database", "space_group": "Pca2_1", "cell": {"a": 6.201, "b": 6.208, "c": 6.186}, "sites": [["Pt", "4a", 0.0093, 0.2336, 0], ["Sn", "4a", 0.1171, 0.6336, 0.1135], ["S", "4a", 0.1196, 0.1276, 0.3774]]}}, "values": {"formation_energy_eV_per_atom": -0.66, "energy_above_hull_meV_per_atom": 0, "cohesive_energy_eV_per_atom": 4.63, "band_gap_eV": 0.75, "gap_is_direct": false, "least_direct_gap_eV": 0.96, "density_g_per_cm3": 9.82, "volume_Å3_per_atom": 19.49, "magnetic_order": "none", "formation_energy_with_spin_orbit_eV_per_atom": -0.644, "band_gap_with_spin_orbit_eV": 0.76, "least_direct_gap_with_spin_orbit_eV": 0.96, "dimensions_of_bonding": 3, "is_polar": true, "nearest_neighbours_Å": {"Pt–S": 2.49, "Sn–S": 2.52}, "neighbours": {"Pt": "3 S (1 at 2.49, 1 at 2.51 and 1 at 2.52 Å) and 3 Sn (1 at 2.62, 1 at 2.63 and 1 at 2.64 Å)", "Sn": "1 S at 2.52 Å and 3 Pt (1 at 2.62, 1 at 2.63 and 1 at 2.64 Å) [2 more S at 3.46 to 3.52 Å]", "S": "3 Pt (1 at 2.49, 1 at 2.51 and 1 at 2.52 Å) and 1 Sn at 2.52 Å"}, "shortest_distances_of_other_pairs_Å": {"Sn–Sn": 3.49}, "lowest_mixture_of_other_formulas": [{"formula": "PtSn", "space_group": "P6_3/mmc", "share_of_atoms": 0.476, "formation_energy_eV_per_atom": -0.607, "structure_is_from": "the Materials Project"}, {"formula": "PtSn2S6", "space_group": "P-31m", "share_of_atoms": 0.429, "formation_energy_eV_per_atom": -0.511, "structure_is_from": "our own calculations"}, {"formula": "PtS", "space_group": "P4_2/mmc", "share_of_atoms": 0.095, "formation_energy_eV_per_atom": -0.546, "structure_is_from": "the Materials Project"}], "energy_above_that_mixture_meV_per_atom": -100}, "measured": ["Measured on PtSnS (orthorhombic): density 10.06 g/cm³ (X-ray density)."], "notes_on_the_results": {"notes": ["Through its 3 S, Pt shares corners with 6 Pt (Pt–S–Pt 115 to 117°). That count leaves out Sn.", "Another structure of this formula, one from the Materials Project in space group P2_13, lies 3 meV per atom above the crystal, which counts as a tie, and has nearly the same volume.", "The relaxed crystal is itself among the listed phases, one built by analogy with a form of PtGeS.", "No moments survive from a start with parallel spins.", "The band gap is indirect, from a point near k = (0.33, 0.33, 0) to a point near k = (0.39, 0.5, 0.37). The least direct gap lies at a point near k = (0, 0.17, 0). Here k is in the reciprocal axes of the conventional cell.", "At its size, the gap in r²SCAN is typically 20 to 40% too narrow, by our tests, and can be under half the real one."]}, "run_times": {"relaxation_and_ground_state": ["Our DFT code, r²SCAN single point, 4 runs (12 atoms): from 13 s (54 k-points) to 33 s (6×6×6 k-mesh) on 4 vCPUs (AMD EPYC), summing to 91 s.", "Our DFT code, r²SCAN relaxation (12 atoms, 96 k-points, 4 steps): 11 s on 16 vCPUs (AMD EPYC).", "Our DFT code, r²SCAN single point with band energies (12 atoms, 96 k-points, bands at 93 k-points): 13 s on 16 vCPUs (AMD EPYC).", "Our DFT code, r²SCAN single point with band energies, 3 runs (12 atoms, 96 k-points): from 19 s (bands at 10 k-points) to 29 s (bands at 27 k-points) on 4 vCPUs (AMD EPYC), summing to 74 s.", "Our DFT code, r²SCAN+SOC single point with band energies (12 atoms, 54 k-points, bands at 16 k-points): 20 s on 16 vCPUs (AMD EPYC).", "Together these used 23 vCPU-minutes."]}}